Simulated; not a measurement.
{"material": "amorphous HfO₂ on Ge", "family": "amorphous oxides melted in DFT on cubic channels", "design": {"channel": "Ge", "host": "Hf", "guest": null, "share": 0.4, "nitrogen": 0}, "what": "one periodic stack of amorphous HfO₂ and Ge(001), with two interfaces", "formula": "Hf41Ge88O98", "method": "A stack is periodic, with two abrupt interfaces on Ge(001), and has no native oxide, interlayer, hydrogen or fixed charge. The insulator has just enough extra anions to take the electrons of the faces' cut bonds. The insulator was first melted and quenched between the faces by the learned potential PET-MAD. It was melted again by Langevin dynamics in r²SCAN (420 eV, Γ point, steps of 3 fs, every mass set to 25 u), for 3.6 ps at 4500 K, and cooled over 8.1 ps. The channel was held as the potential had left it, and its outer three planes were freed below 1100 K. Then r²SCAN relaxed it for up to about eight steps at one k-point, with the channel's inner planes held, and lined up the two sides by the potentials at their atoms. The insulator's edges are medians over 6 cells of the glass alone, which PET-MAD quenched and r²SCAN relaxed. They are from PBE0 with 1/ε∞ of exact exchange, in one snapshot of PET-MAD's zero-point and 300 K vibrations. The channel's edges are HSE06's at r²SCAN's lattice, with the valence edge raised as spin–orbit coupling raises r²SCAN's. The code is our DFT code, but for the channel's lattice and spin–orbit shift and the glass's ε∞, which are VASP's.", "check_against_measurements": {"summary": "This method failed its check, on eight pairs whose measured values were already known, all by internal photoemission in one group. The insulator's conduction edge over the channel's valence edge was 0.46 eV off about its mean miss (root mean square), where 0.35 was asked. The same stacks gave about 0.6 without the DFT melt, and one value for every pair would give 0.22. The edge lay 0.4 eV too low on silicon, on average, with ZrO₂'s 0.9 eV too low, and 0.4 eV too high on Ge and GaAs. Barriers for holes weren't scored. The channel's gap, which the barrier for electrons subtracts, is unchecked, as are the density, the permittivity and the bonds.", "properties": {}}, "caveats": ["The channel's faces keep much of the shape that the potential gave them. In trials, about three quarters of silicon's bonds to the insulator outlasted the DFT melt, and a third of Ge's and GaAs's. A silica-rich glass may melt only in part, as half or more of a silica layer's bonds outlasted it too.", "A stack has a gap if r²SCAN gives it over 0.3 eV at its one k-point. The others are averaged in, and the mean is unsound if they are the majority.", "By our own rule, a cell is partly crystallised if its cations' strongest Bragg peak is over half a perfect crystal's. Glassy ones have 0.15 to 0.4 of it, and some lie between.", "The hybrid's gaps of these glasses can miss those of real films by about 2 eV either way. Silica's is 9.9 eV against a measured 8.9 (Afanas'ev and Stesmans, 2000)."], "against_photoemission": "In this design's mean, the insulator's conduction edge over the channel's valence edge is 0.55 eV above one group's measured value, and the barrier for holes is within 0.1 eV of what follows from that group's gap of the insulator. Without the DFT melt, the insulator's conduction edge over the channel's valence edge is 0.64 eV above one group's measured value, and the barrier for holes is within 0.1 eV of what follows from that group's gap of the insulator.", "this_stack": {"electron_barrier_ev": 2.046, "hole_barrier_ev": 3.568, "r2scan_gap_at_one_k_point_ev": 0.872}, "mean_of_all_stacks": {"electron_barrier_ev": 2.605, "hole_barrier_ev": 3.009, "percent_with_a_gap": 80.0}, "partly_crystallised": false, "strongest_bragg_peak_of_the_cations": 0.282, "mean_atom_of_the_channel_faces": {"bonds_to_insulator_anions": 2.062, "bonds_to_insulator_cations": 0.0, "bonds_along_the_face": 0.0, "share_with_under_four_bonds": 0.062}, "largest_force_left_ev_angstrom": 0.307, "without_the_dft_melt": {"electron_barrier_ev": 2.356, "hole_barrier_ev": 3.259}, "share_of_face_bonds_that_outlasted_the_dft_melt": 0.22, "share_of_insulator_bonds_that_outlasted_it": 0.16, "oxygen_oxygen_bonds": 0, "structure_from_learned_potential": {"lattice_angstrom": [[11.361, 0.0, 0.0], [0.0, 11.361, 0.0], [0.0, 0.0, 30.962]], "sites_fractional": [["Ge", 0.9874, 0.9697, 0.4664], ["Ge", 0.2749, 0.2528, 0.4587], ["Ge", 0.0374, 0.5008, 0.4605], ["Ge", 0.2423, 0.7151, 0.4572], ["Ge", 0.5369, 0.011, 0.4577], ["Ge", 0.7598, 0.2167, 0.4641], ["Ge", 0.4744, 0.4682, 0.4544], ["Ge", 0.7875, 0.7465, 0.4525], ["Ge", 0.1349, 0.361, 0.4125], ["Ge", 0.3859, 0.115, 0.4142], ["Ge", 0.1326, 0.8706, 0.4179], ["Ge", 0.3734, 0.6101, 0.4076], ["Ge", 0.6403, 0.3661, 0.4189], ["Ge", 0.8848, 0.1082, 0.4141], ["Ge", 0.6367, 0.8645, 0.4126], ["Ge", 0.8957, 0.6076, 0.4104], ["Ge", 0.9992, 0.2449, 0.3687], ["Ge", 0.2512, 0.9981, 0.3696], ["Ge", 0.0066, 0.7523, 0.3679], ["Ge", 0.244, 0.4929, 0.3645], ["Ge", 0.5066, 0.2499, 0.3695], ["Ge", 0.7514, 0.9973, 0.3666], ["Ge", 0.5003, 0.7474, 0.3679], ["Ge", 0.7508, 0.4961, 0.3688], ["Ge", 0.125, 0.125, 0.3211], ["Ge", 0.375, 0.375, 0.3211], ["Ge", 0.125, 0.625, 0.3211], ["Ge", 0.375, 0.875, 0.3211], ["Ge", 0.625, 0.125, 0.3211], ["Ge", 0.875, 0.375, 0.3211], ["Ge", 0.625, 0.625, 0.3211], ["Ge", 0.875, 0.875, 0.3211], ["Ge", 0.0, 0.0, 0.2752], ["Ge", 0.25, 0.25, 0.2752], ["Ge", 0.0, 0.5, 0.2752], ["Ge", 0.25, 0.75, 0.2752], ["Ge", 0.5, 0.0, 0.2752], ["Ge", 0.75, 0.25, 0.2752], ["Ge", 0.5, 0.5, 0.2752], ["Ge", 0.75, 0.75, 0.2752], ["Ge", 0.125, 0.375, 0.2293], ["Ge", 0.375, 0.125, 0.2293], ["Ge", 0.125, 0.875, 0.2293], ["Ge", 0.375, 0.625, 0.2293], ["Ge", 0.625, 0.375, 0.2293], ["Ge", 0.875, 0.125, 0.2293], ["Ge", 0.625, 0.875, 0.2293], ["Ge", 0.875, 0.625, 0.2293], ["Ge", 0.0, 0.25, 0.1835], ["Ge", 0.25, 0.0, 0.1835], ["Ge", 0.0, 0.75, 0.1835], ["Ge", 0.25, 0.5, 0.1835], ["Ge", 0.5, 0.25, 0.1835], ["Ge", 0.75, 0.0, 0.1835], ["Ge", 0.5, 0.75, 0.1835], ["Ge", 0.75, 0.5, 0.1835], ["Ge", 0.125, 0.125, 0.1376], ["Ge", 0.375, 0.375, 0.1376], ["Ge", 0.125, 0.625, 0.1376], ["Ge", 0.375, 0.875, 0.1376], ["Ge", 0.625, 0.125, 0.1376], ["Ge", 0.875, 0.375, 0.1376], ["Ge", 0.625, 0.625, 0.1376], ["Ge", 0.875, 0.875, 0.1376], ["Ge", 1.0, 0.0051, 0.0917], ["Ge", 0.2418, 0.2587, 0.09], ["Ge", 0.9983, 0.507, 0.0893], ["Ge", 0.2483, 0.7464, 0.0907], ["Ge", 0.4961, 0.0073, 0.0936], ["Ge", 0.7436, 0.257, 0.0892], ["Ge", 0.4977, 0.5054, 0.0896], ["Ge", 0.7407, 0.7607, 0.0902], ["Ge", 0.1357, 0.3991, 0.0403], ["Ge", 0.3747, 0.1323, 0.0491], ["Ge", 0.1242, 0.8778, 0.0473], ["Ge", 0.3636, 0.6178, 0.0416], ["Ge", 0.6236, 0.3892, 0.0405], ["Ge", 0.8894, 0.1466, 0.0467], ["Ge", 0.6064, 0.8863, 0.0434], ["Ge", 0.8688, 0.6404, 0.0459], ["Ge", 0.9733, 0.3042, 0.999], ["Ge", 0.2611, 0.9952, 0.0058], ["Ge", 0.978, 0.7806, 0.001], ["Ge", 0.267, 0.4918, 0.9831], ["Ge", 0.4877, 0.2592, 0.0], ["Ge", 0.8102, 0.0224, 0.9912], ["Ge", 0.4548, 0.7822, 0.0013], ["Ge", 0.7595, 0.5165, 0.9947], ["O", 0.474, 0.315, 0.5836], ["O", 0.5091, 0.069, 0.7973], ["O", 0.2219, 0.3634, 0.9069], ["O", 0.9974, 0.0198, 0.5201], ["O", 0.3838, 0.4672, 0.8655], ["O", 0.412, 0.8586, 0.8207], ["Hf", 0.2798, 0.1368, 0.6683], ["Hf", 0.5482, 0.8998, 0.7859], ["O", 0.4633, 0.76, 0.655], ["Hf", 0.6624, 0.7419, 0.9141], ["O", 0.2608, 0.1304, 0.819], ["O", 0.0012, 0.2564, 0.944], ["O", 0.5015, 0.1352, 0.6703], ["O", 0.5008, 0.5557, 0.5907], ["O", 0.3684, 0.3467, 0.9738], ["O", 0.0254, 0.5427, 0.8689], ["O", 0.0196, 0.7071, 0.9532], ["O", 0.9194, 0.5185, 0.6795], ["O", 0.8123, 0.5256, 0.8426], ["O", 0.4973, 0.0078, 0.6045], ["O", 0.714, 0.9117, 0.9065], ["O", 0.0682, 0.5964, 0.7809], ["O", 0.558, 0.3043, 0.7314], ["Hf", 0.6751, 0.19, 0.7021], ["O", 0.2854, 0.5718, 0.5679], ["O", 0.2061, 0.1853, 0.5027], ["Hf", 0.2498, 0.7939, 0.8316], ["O", 0.529, 0.844, 0.7267], ["Hf", 0.7449, 0.6695, 0.8122], ["Hf", 0.8047, 0.8993, 0.6716], ["O", 0.3244, 0.7588, 0.5018], ["O", 0.6273, 0.1347, 0.4683], ["O", 0.3352, 0.312, 0.6559], ["O", 0.7737, 0.0923, 0.8625], ["O", 0.7604, 0.6726, 0.5014], ["O", 0.8796, 0.887, 0.9782], ["O", 0.4014, 0.3393, 0.7908], ["Hf", 0.9849, 0.1126, 0.6642], ["O", 0.5066, 0.9789, 0.8949], ["O", 0.3292, 0.1605, 0.902], ["Hf", 0.8849, 0.2111, 0.8907], ["Hf", 0.2101, 0.8491, 0.6844], ["O", 0.534, 0.7412, 0.9551], ["Hf", 0.4786, 0.6674, 0.7118], ["O", 0.9123, 0.2933, 0.829], ["O", 0.6433, 0.6218, 0.683], ["O", 0.6613, 0.8585, 0.6322], ["Hf", 0.5178, 0.9426, 0.6674], ["O", 0.0135, 0.4438, 0.5129], ["Hf", 0.8069, 0.628, 0.7056], ["O", 0.2404, 0.9477, 0.8646], ["O", 0.2144, 0.3626, 0.5731], ["Hf", 0.3925, 0.0489, 0.8557], ["O", 0.4044, 0.5312, 0.7494], ["Hf", 0.5992, 0.6762, 0.6194], ["O", 0.0077, 0.6658, 0.5722], ["Hf", 0.0595, 0.4107, 0.6918], ["O", 0.8737, 0.0117, 0.6274], ["Hf", 0.1054, 0.0299, 0.8279], ["O", 0.5384, 0.7691, 0.5656], ["Hf", 0.0354, 0.6544, 0.6427], ["O", 0.8241, 0.7359, 0.8806], ["O", 0.5064, 0.5627, 0.4973], ["O", 0.8961, 0.7734, 0.8079], ["Hf", 0.1659, 0.1967, 0.9225], ["O", 0.2991, 0.6217, 0.8132], ["O", 0.0034, 0.891, 0.8728], ["O", 0.4225, 0.5113, 0.6707], ["O", 0.6893, 0.8537, 0.8176], ["O", 0.5494, 0.4285, 0.9222], ["Hf", 0.1164, 0.5169, 0.5591], ["O", 0.7975, 0.1102, 0.944], ["Hf", 0.2207, 0.267, 0.7813], ["Hf", 0.3726, 0.4355, 0.6088], ["O", 0.5776, 0.6545, 0.778], ["O", 0.7341, 0.5826, 0.9411], ["O", 0.7926, 0.9025, 0.5543], ["Hf", 0.469, 0.5267, 0.8113], ["O", 0.9266, 0.012, 0.8015], ["O", 0.7615, 0.3205, 0.9013], ["Hf", 0.4196, 0.325, 0.9069], ["O", 0.6854, 0.1012, 0.572], ["O", 0.9996, 0.1681, 0.593], ["O", 0.6094, 0.6392, 0.8635], ["O", 0.8078, 0.7953, 0.7298], ["Hf", 0.5613, 0.1852, 0.6091], ["O", 0.08, 0.1535, 0.7757], ["Hf", 0.3971, 0.3702, 0.7139], ["O", 0.1494, 0.399, 0.8193], ["Hf", 0.2148, 0.5893, 0.7487], ["O", 0.1344, 0.0193, 0.6745], ["O", 0.1331, 0.8749, 0.7923], ["O", 0.9262, 0.9851, 0.7102], ["Hf", 0.2047, 0.5065, 0.8658], ["O", 0.8304, 0.2022, 0.514], ["O", 0.9794, 0.3647, 0.7512], ["Hf", 0.8664, 0.0802, 0.5603], ["O", 0.7518, 0.6497, 0.5906], ["Hf", 0.8331, 0.9146, 0.8538], ["O", 0.0701, 0.4869, 0.6197], ["O", 0.882, 0.7411, 0.6547], ["O", 0.868, 0.4098, 0.9819], ["Hf", 0.9607, 0.4741, 0.808], ["O", 0.6747, 0.0103, 0.697], ["O", 0.1789, 0.0828, 0.9697], ["O", 0.722, 0.1983, 0.7715], ["Hf", 0.8494, 0.7332, 0.5513], ["O", 0.6866, 0.2565, 0.6443], ["O", 0.1666, 0.7675, 0.633], ["Hf", 0.9056, 0.2024, 0.7715], ["O", 0.8248, 0.5663, 0.7651], ["O", 0.0674, 0.7849, 0.7141], ["O", 0.6605, 0.9821, 0.0001], ["Hf", 0.6111, 0.9339, 0.5639], ["Hf", 0.5638, 0.2506, 0.7993], ["O", 0.3064, 0.7326, 0.7249], ["O", 0.2638, 0.1236, 0.6035], ["O", 0.1409, 0.572, 0.6896], ["Hf", 0.1602, 0.201, 0.5646], ["Hf", 0.6344, 0.0861, 0.9095], ["O", 0.3087, 0.2057, 0.7287], ["O", 0.5368, 0.197, 0.9503], ["O", 0.5252, 0.9542, 0.5094], ["O", 0.1031, 0.2493, 0.6703], ["O", 0.8657, 0.2018, 0.7038], ["O", 0.3463, 0.9691, 0.6822], ["Hf", 0.4239, 0.656, 0.5397], ["O", 0.3696, 0.3681, 0.4776], ["O", 0.1842, 0.6966, 0.8794], ["O", 0.3544, 0.8898, 0.9798], ["Hf", 0.9647, 0.8629, 0.7577], ["O", 0.0567, 0.1386, 0.8768], ["O", 0.2148, 0.4089, 0.7338], ["O", 0.1425, 0.6085, 0.4824], ["Hf", 0.6855, 0.4676, 0.8871], ["Hf", 0.0032, 0.7146, 0.8913], ["O", 0.9012, 0.8381, 0.4769], ["O", 0.6036, 0.4131, 0.826], ["O", 0.5265, 0.2051, 0.8645]]}, "structure_after_r2scan_melt": {"lattice_angstrom": [[11.361, 0.0, 0.0], [0.0, 11.361, 0.0], [0.0, 0.0, 30.962]], "sites_fractional": [["Ge", 0.9788, 0.989, 0.4593], ["Ge", 0.269, 0.2798, 0.4612], ["Ge", 0.012, 0.5229, 0.4597], ["Ge", 0.2174, 0.7335, 0.4584], ["Ge", 0.5357, 0.0272, 0.4635], ["Ge", 0.7346, 0.2534, 0.4684], ["Ge", 0.4734, 0.4947, 0.4614], ["Ge", 0.7737, 0.775, 0.4449], ["Ge", 0.1245, 0.3786, 0.4151], ["Ge", 0.3739, 0.1279, 0.4187], ["Ge", 0.1141, 0.8776, 0.4123], ["Ge", 0.3696, 0.6337, 0.4147], ["Ge", 0.6294, 0.3885, 0.4194], ["Ge", 0.8721, 0.1397, 0.4192], ["Ge", 0.628, 0.8906, 0.4087], ["Ge", 0.8865, 0.6271, 0.4095], ["Ge", 0.9987, 0.2515, 0.369], ["Ge", 0.2523, 1.0, 0.3696], ["Ge", 0.0016, 0.7518, 0.3633], ["Ge", 0.2494, 0.5038, 0.3669], ["Ge", 0.5018, 0.2536, 0.3702], ["Ge", 0.7571, 0.0151, 0.3665], ["Ge", 0.4987, 0.7559, 0.3676], ["Ge", 0.7534, 0.5041, 0.3683], ["Ge", 0.125, 0.125, 0.3211], ["Ge", 0.375, 0.375, 0.3211], ["Ge", 0.125, 0.625, 0.3211], ["Ge", 0.375, 0.875, 0.3211], ["Ge", 0.625, 0.125, 0.3211], ["Ge", 0.875, 0.375, 0.3211], ["Ge", 0.625, 0.625, 0.3211], ["Ge", 0.875, 0.875, 0.3211], ["Ge", 0.0, 0.0, 0.2752], ["Ge", 0.25, 0.25, 0.2752], ["Ge", 0.0, 0.5, 0.2752], ["Ge", 0.25, 0.75, 0.2752], ["Ge", 0.5, 0.0, 0.2752], ["Ge", 0.75, 0.25, 0.2752], ["Ge", 0.5, 0.5, 0.2752], ["Ge", 0.75, 0.75, 0.2752], ["Ge", 0.125, 0.375, 0.2293], ["Ge", 0.375, 0.125, 0.2293], ["Ge", 0.125, 0.875, 0.2293], ["Ge", 0.375, 0.625, 0.2293], ["Ge", 0.625, 0.375, 0.2293], ["Ge", 0.875, 0.125, 0.2293], ["Ge", 0.625, 0.875, 0.2293], ["Ge", 0.875, 0.625, 0.2293], ["Ge", 0.0, 0.25, 0.1835], ["Ge", 0.25, 0.0, 0.1835], ["Ge", 0.0, 0.75, 0.1835], ["Ge", 0.25, 0.5, 0.1835], ["Ge", 0.5, 0.25, 0.1835], ["Ge", 0.75, 0.0, 0.1835], ["Ge", 0.5, 0.75, 0.1835], ["Ge", 0.75, 0.5, 0.1835], ["Ge", 0.125, 0.125, 0.1376], ["Ge", 0.375, 0.375, 0.1376], ["Ge", 0.125, 0.625, 0.1376], ["Ge", 0.375, 0.875, 0.1376], ["Ge", 0.625, 0.125, 0.1376], ["Ge", 0.875, 0.375, 0.1376], ["Ge", 0.625, 0.625, 0.1376], ["Ge", 0.875, 0.875, 0.1376], ["Ge", 0.011, 0.9926, 0.089], ["Ge", 0.2442, 0.2508, 0.0915], ["Ge", 0.0023, 0.5048, 0.0882], ["Ge", 0.2481, 0.7489, 0.0889], ["Ge", 0.4955, 0.002, 0.0936], ["Ge", 0.7507, 0.2467, 0.0919], ["Ge", 0.5015, 0.5003, 0.0886], ["Ge", 0.7503, 0.748, 0.0896], ["Ge", 0.1218, 0.3721, 0.0413], ["Ge", 0.3554, 0.1085, 0.0474], ["Ge", 0.1114, 0.8512, 0.0381], ["Ge", 0.372, 0.6116, 0.0415], ["Ge", 0.6242, 0.3674, 0.0438], ["Ge", 0.8942, 0.14, 0.0477], ["Ge", 0.6041, 0.8678, 0.0492], ["Ge", 0.8762, 0.6282, 0.0392], ["Ge", 0.9991, 0.2529, 0.9912], ["Ge", 0.2652, 0.9679, 0.9913], ["Ge", 0.9245, 0.744, 0.9715], ["Ge", 0.2762, 0.4612, 0.9935], ["Ge", 0.4737, 0.2478, 0.0066], ["Ge", 0.8027, 0.009, 0.9939], ["Ge", 0.4768, 0.7603, 0.9982], ["Ge", 0.7723, 0.471, 0.0009], ["O", 0.6637, 0.8618, 0.6633], ["O", 0.5099, 0.2857, 0.8869], ["O", 0.3624, 0.3283, 0.9736], ["O", 0.6466, 0.1406, 0.6008], ["O", 0.1285, 0.1732, 0.7108], ["O", 0.814, 0.601, 0.6696], ["Hf", 0.1309, 0.1279, 0.551], ["Hf", 0.4879, 0.8195, 0.6483], ["O", 0.6211, 0.4258, 0.6746], ["Hf", 0.5693, 0.9378, 0.8344], ["O", 0.0187, 0.0071, 0.7519], ["O", 0.234, 0.2251, 0.8803], ["O", 0.5816, 0.6615, 0.6361], ["O", 0.3738, 0.3853, 0.4778], ["O", 0.0499, 0.6982, 0.9407], ["O", 0.3039, 0.1838, 0.769], ["O", 0.3752, 0.8656, 0.975], ["O", 0.7665, 0.2948, 0.5241], ["O", 0.8458, 0.1488, 0.7733], ["O", 0.8689, 0.8246, 0.6028], ["O", 0.4932, 0.0593, 0.8877], ["O", 0.0646, 0.025, 0.5037], ["O", 0.7069, 0.9605, 0.7845], ["Hf", 0.4847, 0.0884, 0.5736], ["O", 0.9866, 0.208, 0.564], ["O", 0.2623, 0.8034, 0.5062], ["Hf", 0.1383, 0.5959, 0.9019], ["O", 0.583, 0.6791, 0.7177], ["Hf", 0.378, 0.346, 0.7535], ["Hf", 0.9363, 0.6375, 0.7181], ["O", 0.4118, 0.8629, 0.8473], ["O", 0.4191, 0.2435, 0.5842], ["O", 0.0287, 0.0095, 0.6667], ["O", 0.514, 0.2441, 0.7398], ["O", 0.8538, 0.8926, 0.4751], ["O", 0.6602, 0.9629, 0.0082], ["O", 0.7173, 0.0632, 0.8572], ["Hf", 0.925, 0.1187, 0.7035], ["O", 0.5665, 0.7093, 0.956], ["O", 0.9923, 0.2057, 0.8893], ["Hf", 0.8592, 0.1941, 0.8373], ["Hf", 0.0219, 0.8685, 0.6276], ["O", 0.7685, 0.0428, 0.939], ["Hf", 0.6673, 0.8482, 0.7313], ["O", 0.5636, 0.8004, 0.7871], ["O", 0.1911, 0.4354, 0.7563], ["O", 0.217, 0.2354, 0.5121], ["Hf", 0.7157, 0.885, 0.5311], ["O", 0.5024, 0.985, 0.6255], ["Hf", 0.4963, 0.5431, 0.6732], ["O", 0.5223, 0.173, 0.9593], ["O", 0.9515, 0.2958, 0.692], ["Hf", 0.2684, 0.84, 0.8198], ["O", 0.8312, 0.7738, 0.7441], ["Hf", 0.8269, 0.4523, 0.5564], ["O", 0.8444, 0.0989, 0.6384], ["Hf", 0.7876, 0.3865, 0.6775], ["O", 0.3615, 0.6875, 0.6742], ["Hf", 0.0955, 0.0584, 0.8904], ["O", 0.49, 0.5646, 0.5129], ["Hf", 0.075, 0.5907, 0.6203], ["O", 0.7824, 0.5353, 0.8647], ["O", 0.694, 0.5599, 0.5717], ["O", 0.8264, 0.7566, 0.926], ["Hf", 0.1025, 0.33, 0.8584], ["O", 0.6452, 0.5361, 0.7962], ["O", 0.9036, 0.8868, 0.9953], ["O", 0.4325, 0.4142, 0.8087], ["O", 0.1735, 0.9935, 0.836], ["O", 0.551, 0.5614, 0.8765], ["Hf", 0.819, 0.1733, 0.5791], ["O", 0.074, 0.224, 0.8074], ["Hf", 0.6653, 0.157, 0.7596], ["Hf", 0.5177, 0.6252, 0.5704], ["O", 0.7382, 0.214, 0.6987], ["O", 0.0283, 0.46, 0.9065], ["O", 0.6416, 0.7812, 0.5749], ["Hf", 0.1529, 0.0948, 0.7781], ["O", 0.6676, 0.8316, 0.876], ["O", 0.803, 0.9866, 0.7124], ["Hf", 0.5708, 0.4122, 0.8457], ["O", 0.1968, 0.2031, 0.6117], ["O", 0.6112, 0.1601, 0.4765], ["O", 0.9187, 0.3692, 0.8388], ["O", 0.9992, 0.9369, 0.9136], ["Hf", 0.1971, 0.0777, 0.6579], ["O", 0.5215, 0.0735, 0.7946], ["Hf", 0.509, 0.6343, 0.773], ["O", 0.9753, 0.5779, 0.7842], ["Hf", 0.881, 0.9309, 0.782], ["O", 0.2281, 0.8959, 0.6622], ["O", 0.8851, 0.8234, 0.8313], ["O", 0.1281, 0.9743, 0.5897], ["Hf", 0.1539, 0.5905, 0.7899], ["O", 0.3311, 0.014, 0.5598], ["O", 0.7087, 0.3106, 0.807], ["Hf", 0.2599, 0.8508, 0.5654], ["O", 0.1346, 0.7436, 0.5944], ["Hf", 0.8408, 0.9089, 0.884], ["O", 0.9198, 0.5781, 0.5923], ["O", 0.5922, 0.0347, 0.7161], ["O", 0.8772, 0.3677, 0.9758], ["Hf", 0.8153, 0.4773, 0.7997], ["O", 0.4378, 0.8804, 0.709], ["O", 0.9381, 0.0341, 0.8408], ["O", 0.4347, 0.5064, 0.7326], ["Hf", 0.6812, 0.0472, 0.6577], ["O", 0.2824, 0.3604, 0.6779], ["O", 0.0217, 0.7266, 0.6662], ["Hf", 0.42, 0.0538, 0.7375], ["O", 0.1737, 0.4867, 0.8442], ["O", 0.1784, 0.467, 0.6001], ["O", 0.2445, 0.0527, 0.9389], ["Hf", 0.3085, 0.3546, 0.6129], ["Hf", 0.3821, 0.1791, 0.912], ["O", 0.8353, 0.4702, 0.7357], ["O", 0.1209, 0.7134, 0.7423], ["O", 0.9279, 0.4869, 0.5051], ["Hf", 0.7657, 0.6873, 0.6158], ["Hf", 0.644, 0.1451, 0.9088], ["O", 0.0511, 0.5141, 0.6814], ["O", 0.7416, 0.5234, 0.9463], ["O", 0.4319, 0.4989, 0.61], ["O", 0.2728, 0.9405, 0.7601], ["O", 0.3476, 0.1136, 0.6847], ["O", 0.8019, 0.0293, 0.5456], ["Hf", 0.1172, 0.3617, 0.7034], ["O", 0.5605, 0.9752, 0.5202], ["O", 0.2488, 0.5274, 0.9422], ["O", 0.1723, 0.7093, 0.8462], ["Hf", 0.2696, 0.794, 0.7123], ["O", 0.8175, 0.3527, 0.6108], ["O", 0.4033, 0.7649, 0.5882], ["O", 0.1192, 0.6243, 0.4794], ["Hf", 0.6661, 0.6674, 0.907], ["Hf", 0.8529, 0.4204, 0.9076], ["O", 0.7053, 0.7385, 0.4943], ["O", 0.3292, 0.6967, 0.7789], ["O", 0.7538, 0.2791, 0.8927]]}, "structure_after_r2scan": {"lattice_angstrom": [[11.361, 0.0, 0.0], [0.0, 11.361, 0.0], [0.0, 0.0, 30.962]], "sites_fractional": [["Ge", 0.9744, 0.978, 0.4584], ["Ge", 0.2702, 0.2704, 0.462], ["Ge", 0.013, 0.5187, 0.4599], ["Ge", 0.2134, 0.733, 0.4637], ["Ge", 0.5334, 0.0206, 0.467], ["Ge", 0.7276, 0.246, 0.4679], ["Ge", 0.4689, 0.4902, 0.4611], ["Ge", 0.7722, 0.767, 0.4483], ["Ge", 0.126, 0.3755, 0.4163], ["Ge", 0.3756, 0.1188, 0.4199], ["Ge", 0.1164, 0.8721, 0.4138], ["Ge", 0.364, 0.6323, 0.4167], ["Ge", 0.6236, 0.3846, 0.4188], ["Ge", 0.8684, 0.1324, 0.4192], ["Ge", 0.6274, 0.8852, 0.4119], ["Ge", 0.8824, 0.6205, 0.4098], ["Ge", 0.9988, 0.2504, 0.3699], ["Ge", 0.2497, 0.9988, 0.3697], ["Ge", 0.0014, 0.75, 0.365], ["Ge", 0.2485, 0.5015, 0.3682], ["Ge", 0.5014, 0.2486, 0.371], ["Ge", 0.7533, 0.009, 0.3671], ["Ge", 0.4969, 0.7519, 0.3692], ["Ge", 0.7474, 0.4984, 0.3677], ["Ge", 0.125, 0.125, 0.3211], ["Ge", 0.375, 0.375, 0.3211], ["Ge", 0.125, 0.625, 0.3211], ["Ge", 0.375, 0.875, 0.3211], ["Ge", 0.625, 0.125, 0.3211], ["Ge", 0.875, 0.375, 0.3211], ["Ge", 0.625, 0.625, 0.3211], ["Ge", 0.875, 0.875, 0.3211], ["Ge", 0.0, 0.0, 0.2752], ["Ge", 0.25, 0.25, 0.2752], ["Ge", 0.0, 0.5, 0.2752], ["Ge", 0.25, 0.75, 0.2752], ["Ge", 0.5, 0.0, 0.2752], ["Ge", 0.75, 0.25, 0.2752], ["Ge", 0.5, 0.5, 0.2752], ["Ge", 0.75, 0.75, 0.2752], ["Ge", 0.125, 0.375, 0.2293], ["Ge", 0.375, 0.125, 0.2293], ["Ge", 0.125, 0.875, 0.2293], ["Ge", 0.375, 0.625, 0.2293], ["Ge", 0.625, 0.375, 0.2293], ["Ge", 0.875, 0.125, 0.2293], ["Ge", 0.625, 0.875, 0.2293], ["Ge", 0.875, 0.625, 0.2293], ["Ge", 0.0, 0.25, 0.1835], ["Ge", 0.25, 0.0, 0.1835], ["Ge", 0.0, 0.75, 0.1835], ["Ge", 0.25, 0.5, 0.1835], ["Ge", 0.5, 0.25, 0.1835], ["Ge", 0.75, 0.0, 0.1835], ["Ge", 0.5, 0.75, 0.1835], ["Ge", 0.75, 0.5, 0.1835], ["Ge", 0.125, 0.125, 0.1376], ["Ge", 0.375, 0.375, 0.1376], ["Ge", 0.125, 0.625, 0.1376], ["Ge", 0.375, 0.875, 0.1376], ["Ge", 0.625, 0.125, 0.1376], ["Ge", 0.875, 0.375, 0.1376], ["Ge", 0.625, 0.625, 0.1376], ["Ge", 0.875, 0.875, 0.1376], ["Ge", 0.0123, 0.9907, 0.0885], ["Ge", 0.2467, 0.249, 0.0899], ["Ge", 0.0085, 0.501, 0.0885], ["Ge", 0.2515, 0.7465, 0.0878], ["Ge", 0.4972, 0.9987, 0.0933], ["Ge", 0.7535, 0.244, 0.0911], ["Ge", 0.5053, 0.4963, 0.0897], ["Ge", 0.7545, 0.7461, 0.0889], ["Ge", 0.124, 0.3705, 0.0402], ["Ge", 0.3615, 0.1067, 0.0461], ["Ge", 0.1125, 0.8462, 0.0356], ["Ge", 0.3766, 0.6113, 0.0419], ["Ge", 0.6273, 0.3632, 0.0429], ["Ge", 0.8967, 0.1355, 0.0469], ["Ge", 0.6086, 0.8639, 0.048], ["Ge", 0.8853, 0.6251, 0.0392], ["Ge", 0.01, 0.2432, 0.9907], ["Ge", 0.2718, 0.9584, 0.9922], ["Ge", 0.9402, 0.7463, 0.9729], ["Ge", 0.2798, 0.4652, 0.9936], ["Ge", 0.4741, 0.2474, 0.0053], ["Ge", 0.8012, 0.0068, 0.995], ["Ge", 0.485, 0.7527, 0.9979], ["Ge", 0.7843, 0.4623, 0.0009], ["O", 0.6858, 0.8212, 0.6639], ["O", 0.5054, 0.2559, 0.8815], ["O", 0.3712, 0.3409, 0.9765], ["O", 0.6552, 0.1331, 0.607], ["O", 0.1199, 0.1738, 0.7227], ["O", 0.8154, 0.5555, 0.6662], ["Hf", 0.1174, 0.125, 0.5494], ["Hf", 0.5025, 0.794, 0.6446], ["O", 0.6276, 0.3934, 0.677], ["Hf", 0.5768, 0.9139, 0.8353], ["O", 0.033, 0.9764, 0.7543], ["O", 0.2289, 0.2111, 0.8838], ["O", 0.5935, 0.633, 0.6365], ["O", 0.3732, 0.3774, 0.4794], ["O", 0.0549, 0.6885, 0.9385], ["O", 0.3192, 0.1597, 0.7699], ["O", 0.3847, 0.858, 0.9752], ["O", 0.758, 0.2871, 0.5241], ["O", 0.8616, 0.1315, 0.7706], ["O", 0.8538, 0.8134, 0.5828], ["O", 0.5027, 0.0308, 0.887], ["O", 0.0573, 0.0227, 0.5024], ["O", 0.7212, 0.9377, 0.7827], ["Hf", 0.4979, 0.0717, 0.5793], ["O", 0.9759, 0.2096, 0.5602], ["O", 0.257, 0.798, 0.5135], ["Hf", 0.1433, 0.588, 0.8994], ["O", 0.598, 0.6431, 0.7206], ["Hf", 0.3926, 0.3205, 0.7549], ["Hf", 0.9398, 0.6191, 0.7127], ["O", 0.4198, 0.8398, 0.8483], ["O", 0.4256, 0.2258, 0.5829], ["O", 0.0592, 0.0018, 0.6664], ["O", 0.5218, 0.2152, 0.7373], ["O", 0.8674, 0.8701, 0.4789], ["O", 0.6562, 0.9655, 0.0075], ["O", 0.7248, 0.0448, 0.8584], ["Hf", 0.9457, 0.1032, 0.7073], ["O", 0.5704, 0.6966, 0.9548], ["O", 0.9783, 0.2109, 0.8893], ["Hf", 0.8586, 0.1819, 0.8342], ["Hf", 0.9839, 0.8839, 0.623], ["O", 0.771, 0.0422, 0.9394], ["Hf", 0.6624, 0.818, 0.7322], ["O", 0.5737, 0.7667, 0.789], ["O", 0.2006, 0.4152, 0.7533], ["O", 0.2196, 0.2228, 0.5129], ["Hf", 0.73, 0.8642, 0.5379], ["O", 0.5359, 0.964, 0.63], ["Hf", 0.506, 0.5136, 0.6721], ["O", 0.5137, 0.162, 0.9573], ["O", 0.9607, 0.2779, 0.6835], ["Hf", 0.2781, 0.827, 0.8188], ["O", 0.8338, 0.7457, 0.7448], ["Hf", 0.8304, 0.4388, 0.5557], ["O", 0.8602, 0.0291, 0.6228], ["Hf", 0.7982, 0.3722, 0.6755], ["O", 0.3824, 0.66, 0.6746], ["Hf", 0.0848, 0.055, 0.8853], ["O", 0.4982, 0.5544, 0.5121], ["Hf", 0.0764, 0.5758, 0.6164], ["O", 0.8165, 0.5419, 0.8669], ["O", 0.7036, 0.551, 0.5709], ["O", 0.8315, 0.7527, 0.9297], ["Hf", 0.1076, 0.3192, 0.8587], ["O", 0.6651, 0.5056, 0.7967], ["O", 0.898, 0.885, 0.9968], ["O", 0.4497, 0.398, 0.8075], ["O", 0.1881, 0.9773, 0.8376], ["O", 0.5795, 0.527, 0.8782], ["Hf", 0.8121, 0.1593, 0.5749], ["O", 0.0806, 0.1938, 0.8144], ["Hf", 0.6761, 0.1301, 0.758], ["Hf", 0.528, 0.604, 0.5707], ["O", 0.7567, 0.1779, 0.6957], ["O", 0.0375, 0.444, 0.9041], ["O", 0.6291, 0.7713, 0.5801], ["Hf", 0.1643, 0.0779, 0.7777], ["O", 0.6779, 0.8093, 0.8747], ["O", 0.832, 0.9623, 0.7067], ["Hf", 0.589, 0.3772, 0.8461], ["O", 0.1948, 0.1913, 0.6088], ["O", 0.5986, 0.1605, 0.4761], ["O", 0.9179, 0.3594, 0.8313], ["O", 0.0021, 0.9352, 0.9158], ["Hf", 0.2259, 0.0394, 0.6429], ["O", 0.5274, 0.0383, 0.7917], ["Hf", 0.5235, 0.5971, 0.7747], ["O", 0.9941, 0.5833, 0.7821], ["Hf", 0.8919, 0.8965, 0.78], ["O", 0.2682, 0.8607, 0.6539], ["O", 0.8971, 0.8051, 0.8336], ["O", 0.1141, 0.9618, 0.5862], ["Hf", 0.1723, 0.5758, 0.7852], ["O", 0.3329, 0.9944, 0.586], ["O", 0.6944, 0.2521, 0.8076], ["Hf", 0.2586, 0.8298, 0.5755], ["O", 0.1198, 0.7389, 0.5998], ["Hf", 0.8463, 0.8958, 0.8848], ["O", 0.9232, 0.5637, 0.5892], ["O", 0.6056, 0.0045, 0.7144], ["O", 0.8844, 0.3546, 0.9736], ["Hf", 0.8453, 0.4987, 0.8016], ["O", 0.4618, 0.8495, 0.7096], ["O", 0.9424, 0.0217, 0.8425], ["O", 0.4395, 0.4807, 0.7314], ["Hf", 0.7021, 0.0216, 0.6585], ["O", 0.2879, 0.3434, 0.6723], ["O", 0.9448, 0.7331, 0.6573], ["Hf", 0.4301, 0.0307, 0.735], ["O", 0.1792, 0.4729, 0.8405], ["O", 0.183, 0.4581, 0.5934], ["O", 0.2546, 0.037, 0.9398], ["Hf", 0.3102, 0.3395, 0.6077], ["Hf", 0.3817, 0.1432, 0.9101], ["O", 0.8573, 0.4594, 0.736], ["O", 0.1339, 0.6859, 0.729], ["O", 0.9255, 0.4674, 0.5028], ["Hf", 0.7737, 0.6765, 0.6196], ["Hf", 0.6445, 0.1338, 0.9072], ["O", 0.0591, 0.5062, 0.6769], ["O", 0.7566, 0.5121, 0.946], ["O", 0.4426, 0.4751, 0.6094], ["O", 0.2846, 0.9201, 0.7589], ["O", 0.3469, 0.0874, 0.6831], ["O", 0.7788, 0.032, 0.5349], ["Hf", 0.1274, 0.3438, 0.6998], ["O", 0.543, 0.9737, 0.5243], ["O", 0.2556, 0.5286, 0.941], ["O", 0.1796, 0.6958, 0.8431], ["Hf", 0.2884, 0.7682, 0.7099], ["O", 0.816, 0.3358, 0.6095], ["O", 0.4058, 0.7357, 0.5898], ["O", 0.1121, 0.6241, 0.4828], ["Hf", 0.6781, 0.65, 0.9082], ["Hf", 0.8635, 0.407, 0.9063], ["O", 0.6997, 0.7324, 0.497], ["O", 0.3315, 0.6772, 0.7755], ["O", 0.7414, 0.2816, 0.8886]]}, "definitions": "The barrier for holes is the channel's valence edge less the insulator's, and that for electrons is the insulator's conduction edge less the channel's. By our own rule, the glass's valence edge passes over one filled level for every 20 anions, which in oxides usually puts it 0.2 to 0.7 eV under the highest, and with nitrogen can put it further. Its conduction edge passes over up to as many empty levels that are spread over fewer than ten atoms.", "run_times": ["r²SCAN and HSE06 on the channel's crystal in our DFT code (8 atoms): 44 s on 16 vCPUs (Intel Xeon).", "melt, quench and vibrations of the glass with PET-MAD, 6 runs (99 atoms): 858 to 1,550 s each on 4 vCPUs (AMD EPYC, Intel Xeon).", "r²SCAN relaxation of the glass in our DFT code, 6 runs (99 atoms): 121 to 575 s each on 16 vCPUs (AMD EPYC, Intel Xeon).", "levels of the glass in our DFT code, once with HSE06 and twice with dielectric-dependent PBE0, 6 runs (99 atoms): 457 to 883 s each on 16 vCPUs (AMD EPYC, Intel Xeon).", "melt and quench of the insulator on the channel with PET-MAD, 10 runs (227 atoms): 602 to 954 s each on 16 vCPUs (AMD EPYC, Intel Xeon).", "r²SCAN dynamics of the stack in our DFT code, 390 runs (227 atoms): 881 to 5,518 s each on 16 vCPUs (AMD EPYC, Intel Xeon).", "r²SCAN relaxation of the stack in our DFT code, 20 runs (227 atoms): 292 to 888 s each on 16 vCPUs (AMD EPYC, Intel Xeon)."]}